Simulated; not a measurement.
{"formula": "AlWO4", "space_group": "P2_1/c", "property": "phonon spectrum", "method": {"name": "harmonic phonons by finite displacements in r²SCAN+U", "program": "The DFT code for the forces and phonopy 4.13 for the interpolation, with our own scripts for the force constants and sums", "known_error": "In our tests of r²SCAN on magnetic insulators, mostly with a U, the highest optical frequency at Γ, without any longitudinal shift, was typically 1% from the measured one and at worst 35% (17 crystals), and the entropy, which lacks the spins' part, up to 22% too low (4)."}, "notes": ["The force constants are from frozen waves at 8 distinct wavevectors, on a superlattice that is at least 8 Å across.", "The LO–TO splitting is from Born charges and ε∞ found by perturbation theory with PBEsol+U, on the crystal as relaxed in PBEsol+U, with a U of 6.2 eV on W, so the longitudinal modes and the highest frequency are less sure than the rest.", "On a superlattice under 10 Å across the displacements may be off by 5% or more, since it has few of the long waves on which they rest.", "The sums over the modes are given whether or not the crystal survives to each temperature, and leave out anharmonicity, thermal expansion and the spins' part.", "An instability between the calculated wavevectors could be missed, as could a weak one to a uniform strain.", "The Debye temperature is that of a Debye spectrum with the same mean frequency, and can lie far from the usual one, which rests on the sound waves.", "The dispersion's lines are in the reciprocal axes of the conventional cell, and run from Γ up to the wave that doubles the primitive cell. A point with * is interpolated, which is least sure for the lowest branches, and can make a real mode imaginary. At ζ = 0 the longitudinal modes have their shift for that direction. On a superlattice under 10 Å across, a low mode with * can be off by half or more, as one was in our test of HfVGe.", "Wavevectors q are in the reciprocal axes of the conventional cell.", "The values leave out spin–orbit coupling.", "The remaining notes are on the crystal's structure and ground state.", "The gap in r²SCAN+U may be too narrow, but a U on Mo or W can also open a gap in a crystal that is really a metal.", "The magnetic orders were compared without spin–orbit coupling, which is strong on W, and can change which is lowest.", "r²SCAN+U can choose the wrong magnetic order, or give one to a crystal that really has none.", "A U can give moments to a compound with one d electron that really has none, as it does the metal SrVO₃, and VO₂, whose ions really pair."], "caution": "The crystal's structure or ground state is in some doubt; see the notes after the results.", "structure": {"cell": {"a": 5.405, "b": 4.499, "c": 5.431, "beta": 112.84}, "sites": [["Al", "2a", 0, 0, 0], ["W", "2d", 0.5, 0, 0.5], ["O", "4e", 0.1468, 0.197, 0.3392], ["O", "4e", 0.3404, 0.6929, 0.64]], "relaxed_in": "r²SCAN+U (U = 3 eV on W)", "starting_structure": "a calculated one from the Alexandria database"}, "values": {"has_imaginary_modes": false, "highest_frequency_cm-1": 887, "optical_frequencies_at_gamma_cm-1": [118, 151, 162, 169, 181, 203, 266, 297, 301, 333, 345, 347, 382, 384, 431, 441, 458, 461, 475, 476, 532, 534, 535, 557, 571, 600, 639, 646, 664, 666, 669, 731, 885], "frequencies_at_zone_boundary_cm-1": {"q = (1/2, 1/2, 1/2)": [64, 64, 116, 116, 172, 172, 243, 243, 305, 305, 311, 311, 326, 326, 343, 343, 392, 392, 452, 452, 470, 470, 496, 496, 534, 534, 559, 559, 632, 632, 677, 677, 682, 682, 846, 846], "q = (1/2, 0, 0)": [80, 88, 171, 177, 178, 195, 218, 229, 241, 244, 275, 279, 348, 368, 375, 381, 409, 423, 427, 444, 450, 461, 467, 512, 527, 535, 577, 585, 615, 618, 663, 688, 713, 737, 801, 882], "q = (0, 1/2, 1/2)": [81, 81, 159, 159, 220, 220, 246, 246, 283, 283, 297, 297, 332, 332, 349, 349, 422, 422, 442, 442, 456, 456, 484, 484, 514, 514, 569, 569, 582, 582, 664, 664, 717, 717, 854, 854], "q = (0, 0, 1/2)": [113, 113, 130, 130, 185, 185, 232, 232, 281, 281, 308, 308, 326, 326, 367, 367, 398, 398, 433, 433, 489, 489, 492, 492, 536, 536, 583, 583, 608, 608, 660, 660, 722, 722, 849, 849], "q = (0, 1/2, 0)": [116, 116, 137, 137, 176, 176, 226, 226, 266, 266, 305, 305, 314, 314, 364, 364, 420, 420, 442, 442, 470, 470, 496, 496, 526, 526, 559, 559, 605, 605, 642, 642, 731, 731, 865, 865], "q = (1/2, 0, 1/2)": [126, 126, 152, 152, 171, 171, 218, 218, 288, 288, 330, 330, 334, 334, 361, 361, 429, 429, 437, 437, 479, 479, 520, 520, 531, 531, 562, 562, 602, 602, 665, 665, 719, 719, 862, 862], "q = (1/2, 1/2, 0)": [131, 131, 142, 142, 176, 176, 222, 222, 269, 269, 304, 304, 333, 333, 376, 376, 399, 399, 434, 434, 492, 492, 499, 499, 517, 517, 547, 547, 624, 624, 642, 642, 734, 734, 842, 842]}, "dispersion_cm-1": {"(ζ, 0, 0)": {"ζ = 0": [0, 0, 0, 118, 151, 162, 169, 183, 203, 276, 297, 301, 333, 345, 377, 382, 388, 441, 455, 458, 461, 475, 502, 534, 535, 557, 571, 579, 639, 646, 664, 665, 666, 731, 794, 885], "ζ = 1/4*": [57, 67, 124, 144, 162, 182, 185, 199, 223, 271, 284, 291, 347, 356, 377, 383, 384, 432, 446, 450, 454, 474, 480, 529, 538, 548, 564, 591, 605, 642, 655, 683, 696, 733, 797, 884], "ζ = 1/2": [80, 88, 171, 177, 178, 195, 218, 229, 241, 244, 275, 279, 348, 368, 375, 381, 409, 423, 427, 444, 450, 461, 467, 512, 527, 535, 577, 585, 615, 618, 663, 688, 713, 737, 801, 882]}, "(0, ζ, 0)": {"ζ = 0": [0, 0, 0, 125, 151, 169, 171, 181, 230, 266, 297, 313, 333, 347, 380, 384, 431, 441, 443, 458, 468, 475, 476, 532, 534, 542, 571, 597, 600, 646, 652, 665, 669, 731, 828, 885], "ζ = 1/4*": [71, 90, 114, 129, 168, 170, 198, 199, 248, 266, 288, 310, 322, 349, 366, 375, 427, 431, 438, 446, 463, 479, 492, 513, 526, 545, 565, 574, 606, 623, 626, 662, 701, 740, 840, 882], "ζ = 1/2": [116, 116, 137, 137, 176, 176, 226, 226, 266, 266, 305, 305, 314, 314, 364, 364, 420, 420, 442, 442, 470, 470, 496, 496, 526, 526, 559, 559, 605, 605, 642, 642, 731, 731, 865, 865]}, "(0, 0, ζ)": {"ζ = 0": [0, 0, 0, 118, 162, 169, 174, 200, 203, 275, 297, 301, 333, 345, 347, 382, 394, 441, 458, 461, 470, 475, 523, 534, 535, 557, 571, 575, 639, 646, 653, 664, 665, 731, 803, 885], "ζ = 1/4*": [67, 74, 126, 131, 163, 173, 191, 230, 233, 279, 294, 306, 335, 342, 348, 373, 388, 437, 444, 453, 458, 482, 508, 523, 545, 549, 571, 583, 602, 634, 657, 665, 693, 733, 816, 877], "ζ = 1/2": [113, 113, 130, 130, 185, 185, 232, 232, 281, 281, 308, 308, 326, 326, 367, 367, 398, 398, 433, 433, 489, 489, 492, 492, 536, 536, 583, 583, 608, 608, 660, 660, 722, 722, 849, 849]}}, "density_of_states": {"bin_width_cm-1": 50, "percent_of_modes": [0, 3, 7, 7, 6, 7, 9, 7, 10, 9, 9, 6, 6, 4, 5, 0, 2, 3]}, "mean_frequency_cm-1": 427, "mean_frequency_by_element_cm-1": {"Al": 388, "W": 187, "O": 496}, "debye_temperature_of_the_mean_frequency_K": 818, "widest_gap_cm-1": 44, "branch_groups": [{"branches": 34, "range_cm-1": [0, 742], "kinetic_energy_percent": {"O": 65, "W": 18, "Al": 17}}, {"branches": 2, "range_cm-1": [786, 887], "kinetic_energy_percent": {"O": 94}}], "zero_point_energy_meV_per_atom": 79.3, "vibrational_free_energy_meV_per_atom": {"50 K": 79, "100 K": 78, "200 K": 72, "298 K": 60, "600 K": -11, "1000 K": -158}, "vibrational_entropy_J_per_K_mol_atoms": {"50 K": 0.6, "100 K": 2.8, "200 K": 8.9, "298 K": 15.0, "600 K": 29.2, "1000 K": 41.2}, "isochoric_heat_capacity_J_per_K_mol_atoms": {"50 K": 1.6, "100 K": 5.3, "200 K": 12.8, "298 K": 17.5, "600 K": 22.5, "1000 K": 24.0}, "isochoric_specific_heat_at_298_K_J_per_g_K": 0.381, "mean_on_site_force_constant_N_per_m": {"Al": 267, "W": 556, "O": 264}, "rms_displacement_along_one_axis_at_298_K_Å": {"Al": 0.06, "W": 0.05, "O": 0.066}, "rms_displacement_along_one_axis_at_0_K_Å": {"Al": 0.043, "W": 0.025, "O": 0.051}, "rms_displacement_by_axis_at_298_K_Å": {"Al": {"a": 0.058, "b": 0.063, "c": 0.062}, "W": {"a": 0.05, "b": 0.05, "c": 0.052}, "O": {"a": 0.065, "b": 0.068, "c": 0.066}}}, "ground_state": {"method": "r²SCAN+U", "program": "dft", "energy_above_hull_meV_per_atom": 51, "magnetic_order": "antiferromagnetic"}, "notes_on_the_results": {"notes": ["The optical frequencies at Γ are without the shift of the longitudinal modes, which takes none above the highest.", "The zone's boundary is listed only where a wave doubles the cell. The softest mode there has 92% of its kinetic energy on W. W moves furthest.", "The forces are those of its calculated antiferromagnetic order at 0 K.", "The remaining notes are on the crystal's structure and ground state.", "The crystal lies 51 meV per atom above another structure of this formula, a measured one (COD 1544388) in space group C2/m."]}, "run_times": {"this_property": ["r²SCAN+U single point, 92 runs (spin-polarised): from 25 s (24 atoms, 240 k-points) to 4.3 min (48 atoms, 120 k-points) on 16 vCPUs (AMD EPYC), summing to 3.4 h.", "PBEsol+U single point, 4 runs (24 atoms, spin-polarised): from 9 s (24 k-points, light settings) to 19 s (50 k-points) on 4 vCPUs (AMD EPYC), summing to 59 s.", "PBEsol+U single point (24 atoms, 144 k-points, spin-polarised): 13 s on 16 vCPUs (AMD EPYC).", "PBEsol+U search for the lowest filling of the orbitals, 2 runs (24 atoms, 12 k-points, spin-polarised, light settings): 15 to 57 s each on 4 vCPUs (AMD EPYC).", "PBEsol+U relaxation (24 atoms, 50 k-points, spin-polarised, 5 steps): 20 s on 16 vCPUs (AMD EPYC).", "PBEsol+U single point with band energies, 2 runs (24 atoms, 144 k-points, spin-polarised): 13 s (bands at 21 k-points) and 25 s (bands at 92 k-points) on 16 vCPUs (AMD EPYC).", "PBEsol+U DFPT permittivity and Born charges with their ground state (24 atoms, 60 k-points, 256-point k-mesh for the field's response in a reduced basis, spin-polarised): 3.1 min on 16 vCPUs (AMD EPYC).", "phonopy, phonon spectrum and thermal properties from given force constants (12 atoms): 9 s on 4 vCPUs (Intel Xeon).", "phonopy, phonon density of states from given force constants (12 atoms): 5 s on 4 vCPUs (Intel Xeon).", "phonopy, phonon dispersion from given force constants (12 atoms): 2 s on 4 vCPUs (Intel Xeon).", "Together these used 56 vCPU-hours."]}}